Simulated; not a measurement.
{"formula": "GeAsTe3", "space_group": "P-31m", "property": "electric field gradients and quadrupole couplings", "method": {"name": "r²SCAN+rVV10", "program": "dft", "known_error": "In our tests on 74 crystals, 83 quadrupole couplings of various elements lay typically 10% from the measured ones, and within 25% four times in five, though small ones can be far off."}, "notes": ["The gradients are for atoms at rest. Vzz is the tensor's principal value of largest size. A coupling is the size of eQVzz/h, for the isotope's tabulated quadrupole moment Q (Stone, IAEA, INDC(NDS)-0833, 2021).", "Spin–orbit coupling is left out, which can move the gradients at and beside Te. In our tests it moved some heavy elements' by next to nothing, and Bi's in Bi₂Se₃ by over half."], "caution": "The crystal's structure or ground state is in some doubt; see the notes after the results.", "structure": {"cell": {"a": 7.033, "c": 7.112}, "sites": [["Ge", "2e", 0, 0, 0.1668], ["As", "2c", "1/3", "2/3", 0], ["Te", "6k", 0.355, 0, 0.2624]], "relaxed_in": "r²SCAN+rVV10", "starting_structure": "a guess, made by putting other elements into another crystal's structure, and relaxing or resizing it with learned potentials"}, "values": {"sites": {"Ge": {"Vzz_1e21_V_per_m2": -5.36, "asymmetry": 0.0, "isotope": "73Ge", "quadrupole_coupling_size_MHz": 25.4, "highest_NQR_line_MHz": 4.23}, "As": {"Vzz_1e21_V_per_m2": 3.45, "asymmetry": 0.0, "Vzz_axis": "along c", "isotope": "75As", "quadrupole_coupling_size_MHz": 26.0, "highest_NQR_line_MHz": 13.0}, "Te": {"Vzz_1e21_V_per_m2": 32.5, "asymmetry": 0.07}}}, "ground_state": {"method": "r²SCAN+rVV10", "program": "dft", "energy_above_hull_meV_per_atom": 15, "magnetic_order": "none"}, "notes_on_the_results": {"notes": ["By Löwdin's projections, As's p orbital along the axis of Vzz holds 0.94 electrons, and the two across it 1.00 each on average. These counts move charge from anions to cations, so they compare only between sites with like neighbours, and to about 0.03 electron. In our tests an imbalance of under 0.2 electron followed the gradient poorly.", "The remaining notes are on the crystal's structure and ground state.", "In r²SCAN+rVV10, a gap as narrow as this crystal's is often half the real one, or less."]}, "run_times": {"this_property": ["r²SCAN+rVV10 single point with electric field gradients (10 atoms, 150 k-points): 16 s on 4 vCPUs (AMD EPYC).", "r²SCAN+rVV10 single point (10 atoms, 150 k-points): 22 s on 4 vCPUs (AMD EPYC).", "Together these used 2.5 vCPU-minutes."]}}